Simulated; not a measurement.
{"formula": "Tl2Ag2NpSe4", "space_group": "C2/m", "property": "Bader charges", "method": {"name": "r²SCAN+rVV10, with Bader's analysis of the density", "program": "our DFT code", "known_error": "In our tests on over 100 crystals, our DFT code's and VASP's mean charges of an element differed by 0.01 e in the median, and by about 0.3 e at most, in perchlorates, where our DFT code's match a calculation with all the electrons."}, "notes": ["Sites are numbered by element in the order of the structure's list, and are given only where an element's atoms differ by 0.05 e or more.", "A Bader charge is not an oxidation state: in a salt it's usually smaller, and in an alloy it also counts how the atoms share the space.", "Our own script averages the atoms' charges, and gives any maximum of the density on a bond between two like atoms of a non-metal or metalloid to those atoms.", "The values leave out spin–orbit coupling.", "The remaining notes are on the crystal's structure and ground state.", "A partly filled 5f shell has several states in r²SCAN, and a calculation can end in one that is up to 0.1 eV per atom above the lowest, with another gap and another ranking of the magnetic orders.", "The ground state's moments on neptunium are the spins alone, without the orbital moments that spin–orbit coupling brings. The real moments on neptunium, and their order, may be quite different, or they may vanish.", "r²SCAN puts the filled 5f levels of neptunium too high and the empty ones too low, so the real gap may be much wider than r²SCAN's.", "With spin–orbit coupling a gap in r²SCAN+rVV10 is usually too narrow, so it needn't be nearer the real one than the gap without.", "r²SCAN+rVV10 can choose the wrong magnetic order, or give one to a crystal that really has none."], "caution": "The crystal's structure or ground state is in some doubt; see the notes after the results.", "values": {"mean_charges_e": {"Tl": 0.57, "Ag": 0.22, "Np": 1.86, "Se": -0.87}, "charges_of_unlike_sites_e": {"Se1": -0.8, "Se2": -0.94}, "mean_basin_volumes_Å3": {"Tl": 29.9, "Ag": 19.1, "Np": 20.1, "Se": 29.3}}, "structure": {"cell": {"a": 15.279, "b": 4.206, "c": 7.862, "beta": 111.26}, "sites": [["Tl", "4i", 0.1358, 0, 0.5747], ["Ag", "4i", 0.3177, 0, 0.0173], ["Np", "2a", 0, 0, 0], ["Se", "4i", 0.1964, 0, 0.2058], ["Se", "4i", 0.4925, 0, 0.2425]], "relaxed_in": "r²SCAN+rVV10", "starting_structure": "a calculated one from the Alexandria database"}, "ground_state": {"method": "r²SCAN+rVV10", "program": "our DFT code", "energy_above_hull_meV_per_atom": 0, "magnetic_order": "antiferromagnetic"}, "notes_on_the_results": {"notes": ["The remaining notes are on the crystal's structure and ground state.", "The ground state's band edges weren't searched for again with spin–orbit coupling, so its gap with that may be too wide."]}, "run_times": {"this_property": ["Our DFT code, r²SCAN+rVV10 single point with Bader charges (18 atoms, 100 k-points, spin-polarised): 3.6 min on 16 vCPUs (AMD EPYC)."]}}